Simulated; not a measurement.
{"material": "amorphous Hf₅₉Zr₄₁ oxide", "nominal_atomic_percent": {"Hf": 19.67, "O": 66.67, "Zr": 13.67}, "how_its_cells_were_made": "The learned potential PET-MAD-S 1.6 cooled 6 melts of about 102 atoms (starting temperature 3900 to 4400 K) at 86 to 97 K/ps, with its pressure corrected to DFT's, to 45% of their starting temperature, and then to 300 K in a few ps. VASP, in r²SCAN+rVV10 without spin, then relaxed each glass's atoms and volume at 0 K. Springs kept the hot anions from pairing. So fast a quench leaves more disorder than a real glass has, and the composition may really crystallise or unmix.", "cell": "Number 3 of 6. One cell's values scatter about the glass's.", "atoms_in_the_cell": {"Hf": 20, "O": 68, "Zr": 14}, "structure": {"method": "A learned potential's quench, last relaxed in r²SCAN+rVV10 by our DFT code.", "cubic_cell_side_angstrom": 10.931, "positions_angstrom": {"Hf": [[10.07, 4.31, 7.24], [10.25, 9.16, 4.98], [6.85, 7.28, 10.86], [7.4, 1.81, 1.41], [4.86, 4.39, 8.61], [7.6, 4.9, 2.01], [4.67, 7.4, 2.75], [4.53, 2.81, 2.4], [2.23, 8.67, 6.08], [7.98, 4.22, 9.58], [5.15, 9.86, 7.06], [7.16, 7.14, 4.81], [5.54, 1.27, 9.45], [3.63, 5.21, 5.72], [2.8, 10.27, 3.46], [6.55, 3.97, 5.05], [0.3, 4.11, 3.79], [2.91, 4.99, 0.84], [2.54, 2.24, 7.86], [10.52, 5.23, 0.64]], "O": [[4.65, 4.73, 1.83], [5.0, 3.58, 6.61], [1.55, 1.06, 9.12], [5.02, 8.11, 0.36], [10.03, 4.33, 5.35], [1.25, 5.02, 10.37], [8.52, 7.59, 6.48], [6.91, 5.56, 6.27], [10.33, 8.8, 9.44], [5.47, 8.46, 8.71], [6.08, 8.28, 6.21], [2.56, 1.87, 5.95], [8.88, 2.86, 8.08], [1.18, 10.0, 4.76], [3.02, 6.84, 1.69], [9.37, 0.47, 8.72], [4.62, 3.41, 4.36], [7.25, 0.64, 10.66], [9.84, 3.73, 10.26], [2.87, 4.28, 7.67], [2.9, 8.07, 4.04], [4.02, 1.07, 3.54], [2.28, 10.03, 10.73], [0.56, 3.02, 7.89], [6.71, 3.13, 2.9], [3.25, 9.25, 7.77], [9.25, 1.86, 1.67], [0.54, 1.8, 0.34], [3.75, 10.16, 5.45], [8.73, 5.59, 8.23], [1.12, 5.11, 2.1], [10.08, 10.33, 0.49], [7.6, 5.37, 3.94], [0.08, 7.38, 4.35], [9.6, 4.6, 2.35], [2.5, 6.75, 6.6], [8.82, 10.5, 5.95], [6.23, 0.17, 5.63], [6.84, 0.17, 2.53], [6.42, 3.03, 8.9], [7.23, 3.58, 0.44], [6.52, 6.61, 1.83], [1.95, 0.55, 2.04], [4.95, 6.22, 4.44], [3.72, 5.42, 9.98], [1.99, 7.66, 9.75], [7.41, 9.11, 0.55], [8.48, 5.85, 0.23], [5.19, 1.48, 0.94], [1.17, 9.13, 2.19], [4.19, 9.49, 2.24], [0.02, 7.17, 0.99], [9.57, 10.61, 3.53], [8.53, 8.41, 4.09], [8.0, 8.0, 9.16], [2.87, 2.97, 1.26], [4.41, 0.95, 7.63], [6.7, 10.93, 8.21], [0.37, 2.23, 3.53], [6.14, 8.6, 3.63], [7.54, 2.47, 5.72], [0.25, 8.63, 6.79], [4.62, 10.59, 10.26], [0.23, 5.93, 7.87], [4.74, 6.05, 7.51], [2.03, 4.79, 4.62], [3.83, 2.54, 9.53], [6.38, 5.68, 9.49]], "Zr": [[3.68, 8.79, 9.76], [5.68, 10.15, 1.07], [10.59, 1.95, 9.42], [7.49, 10.18, 4.17], [6.65, 6.98, 7.74], [8.66, 9.96, 10.02], [4.42, 1.55, 5.48], [0.64, 8.92, 0.14], [2.41, 1.2, 0.17], [1.29, 7.25, 2.83], [8.02, 1.01, 7.03], [9.82, 7.51, 7.95], [2.1, 5.94, 8.67], [10.76, 0.76, 2.29]]}}, "density": {"method": "The volume that VASP's r²SCAN+rVV10 gave after the learned potential's quench.", "known_error": "It was 4% from the measured density (root mean square) in 45 oxide glasses and dense films.", "g_per_cm3": 7.55}, "thermal_conductivity": {"method": "Calculated by the harmonic theory of Allen and Feldman, in r²SCAN+rVV10 without spin, by our plane-wave PAW DFT code. That relaxed the cell's atoms again at its volume, to 0.003 eV/Å, and found its force constants by perturbation theory, at 500 eV and Γ. They were interpolated to 4×4×4 wavevectors, with the long-ranged forces of the Born charges. A mode's diffusivity sums its couplings to the others by the heat flux, and we gave that sum's delta function a Gaussian's standard deviation of 1.1 meV, which is four spacings of the lower half of the modes. The modes have Bose–Einstein statistics, and the structure is frozen at every temperature. Anharmonicity, the long free paths of sound waves, any electrons' heat and a film's interfaces are left out.", "known_error": "It usually reads low, and it failed its check on films. For about 55 bulk oxide glasses at room temperature, it gave a median 0.8 of the measured value, and 0.65 to 1.1 for eight in ten. About a quarter of those were measured as diffusivities, which we multiplied by our own heat capacities. For 19 oxide and nitride films the median was 0.8 too, but that range was 0.5 to 1.6, and it predicted the changes between one laboratory's films no better than assuming none. In–Zn and In–Ga–Zn oxides read 0.45 to 0.75, and no oxide of Hf or Zr could be checked. Other temperatures are nearly unchecked, and the cold values can be much lower still, as Si₃N₄'s was at 100 K.", "cautions": ["Some of these results are doubtful; see the notes after them."], "at_300_k_w_per_m_k": 0.877, "along_x_y_and_z_at_300_k_w_per_m_k": [0.932, 0.865, 0.835], "by_temperature_w_per_m_k": {"100 K": 0.428, "150 K": 0.595, "200 K": 0.721, "250 K": 0.812, "300 K": 0.877, "400 K": 0.959, "500 K": 1.0, "600 K": 1.03}, "notes_on_the_results": {"cautions": ["In this cell, some interpolated modes away from Γ are imaginary, and are left out."]}}, "dielectric_response": {"method": "Perturbation theory in r²SCAN+rVV10 by our DFT code, on a shifted 2×2×2 mesh, with the ions' part from the harmonic modes at Γ. One soft mode can dominate that part in a cell.", "known_error": "These weren't themselves checked against measurements. In 356 oxide cells both constants were a median 2% above those of a method in VASP, whose static constant erred by about 25% against measured oxides. That one was 1.6 to 1.8 times too high for five of nine films with much La or Zr, and only 0.4 to 0.6 of the four highest measured constants, those of Nb₂O₅, SrTa₂O₆, LaLuO₃ and a bismuth borate.", "electronic_dielectric_constant": 4.4, "static_dielectric_constant": 20.6, "mean_born_charges_e": {"Hf": 4.97, "O": -2.51, "Zr": 5.09}}, "run_times": ["r²SCAN+rVV10 relaxation, perturbation theory with a field and Allen–Feldman sums in our DFT code (102 atoms): 1,069 s on 16 vCPUs (AMD EPYC)."]}